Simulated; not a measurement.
{"film": "amorphous InGaZnO₄ (cooled at 3 K/ps)", "defect": "one H in an oxygen vacancy", "method": "Plane-wave PAW DFT in VASP 6.6.1, with the potentials In_d, Ga_d_GW, Zn, O and H, at 450 eV, in a periodic amorphous cell of about 72 metal atoms, made self-consistent at the one k-point (¼, ¼, ¼). Each run begins with a rough one in PBEsol, which in a charged cell gives a BRMIX warning, as it starts from neutral atoms. Every run is a single point at a structure that r²SCAN relaxed in our DFT code, in a cell that a learned potential had quenched. A defect's structure is a minimum from a search about one site. It needn't be the lowest there, nor its charge the stable one. The cell has one defect for about 100 O, and a uniform background cancels any charge. Its O are matched to the perfect film's by the least movement, which also names any vacant site, and a distance from the defect is from the nearest of that site and its H. r²SCAN and LAK are meta-GGAs, and HSE06 is a screened hybrid. A shift is a core electron's binding energy, as XPS sees it, less its element's mean in the perfect cell. An initial-state shift has no hole, and is that of the depth of r²SCAN's 1s level, for the metals too. A shift with the hole comes from the cost in total energy of taking an electron from one atom's O 1s, In 3d, Ga 2p or Zn 2p shell and out of the cell, while the valence electrons relax, without spin, and the atoms and the other core electrons are held. That cost less the 1s level's depth is set against its mean over eight O, or two atoms of that metal, drawn at random from the perfect cell, and the difference is added to the initial-state shift. A defect's cell is aligned with the perfect one on the levels of the half of the atoms that lie furthest from the defect. The atoms described are any hydroxyl's O, the nearest metal to any H on metal and, where electrons are trapped, the nearby metal or pair of metals whose spheres gain most s electrons in r²SCAN. Beside an H, those must also match the metals that hold the electrons in our DFT code. If that leaves no O or no metal, the most changed one is added, which is that within 4 Å whose 1s level the defect moves most, up or down. In, Ga and Zn count as bonded to O within 2.65, 2.35 and 2.5 Å, and to H within 2.45, 2.2 and 2.25, and H to O within 1.3.", "film's_making": "The film is modelled by 8 cubic, periodic and stoichiometric cells of 168 atoms, with no surface and no hydrogen of their own. A learned potential cooled each from a melt, at 3 K/ps from 1,900 to 700 K, at no pressure. r²SCAN relaxed the cells to zero pressure, though a cube keeps a shear stress of about 1 GPa, and aged them: it put a vacancy (neutral, and +2) or a proton at each O, or a hydride beside each metal atom, relaxed, undid that and relaxed again, and kept any form that was over 0.04 eV lower with no O–O or metal–metal bond. A wider search can still find lower ones. A sputtered or ALD film isn't made so, and its structure may differ.", "known_errors": "An initial-state shift can have the wrong sign beside a defect: in our first 450 or so defects, r²SCAN's hole added 0.4 to 1.0 eV at a hydroxyl, and took 0.3 to 1.0 eV from a metal with trapped electrons, 0.2 ± 0.1 from a hydride's metal and 0.1 ± 0.2 from an O beside a vacancy. Beside a charged defect that was alone, with no free carriers, the shifts would be roughly 0.2 eV higher for each positive charge and lower for each negative one, which can be 100% of them, and that isn't added. The few drawn atoms leave the zero of the shifts with a hole unsure by about 0.04 eV, or 8% of a shift of 0.5 eV. In five defects' cells, a cutoff of 600 eV or four k-points moved r²SCAN's shifts by at most 0.01 eV, or 2% of their mean size. Between gases, such shifts were within about 5% of those of PySCF with all electrons, though each metal had only two or three gases. No larger cell was tried, and no second code has repeated a film.", "lab_check": "Against hydroxyls' measured O 1s shifts in eight crystalline hydroxides and oxyhydroxides, r²SCAN's were 14% (0.16 eV) off on average, mostly too small, which passes our bar of 25%. LAK's and HSE06's were 12% off. In amorphous InGaZnO₄, ZnGa₂O₄ and ZnAl₂O₄, seven separations of O 1s from a metal's line, less the same in that metal's own oxide, were 92% (0.23 eV) off in r²SCAN, which misses that bar, though the sources themselves scatter by 0.1 to 0.3 eV. The shifts of metal–metal bonds in GaSe and InSe had the right sign and were 33% too small, but are too few for a test. No shift at a vacancy or a hydride was checked.", "series": "XPS shifts: single H atoms in oxygen vacancies in amorphous InGaZnO₄ (cooled at 3 K/ps)", "cell": {"name": "cell 4, site 108", "atoms_with_no_defect": "In24 Ga24 Zn24 O96", "side_Å": 12.76, "film's_density_g/cm³": 5.88}, "charge": "+1", "hydrogen_is": "H on metal", "metals_about_the_vacant_site_in_the_perfect_film": "GaZn3", "atoms_within_4_Å_of_the_defect_or_described_below,_by_their_numbers_in_this_cell,_xyz_in_Å": "the vacant site: 0.17 -0.02 -0.16; H 167: 0.00 0.00 0.00; Ga 37: -0.34 0.40 1.54; Zn 69: -0.32 -1.76 -0.84; O 85: -1.10 -1.21 2.17; O 75: 2.13 -1.07 -1.85; O 123: -1.98 1.64 -1.28; O 72: 0.92 -2.75 0.41; Zn 50: 2.56 -1.67 -0.05; O 143: 0.98 0.85 2.72; O 97: -2.25 -1.65 -1.15; O 136: -1.66 1.57 2.00; Zn 67: -0.60 1.71 -2.59; O 121: 1.31 1.99 -2.21; Ga 35: -3.03 0.14 -1.04; O 166: -0.80 -0.18 -3.38; O 105: 3.28 1.37 -0.71; Ga 25: 2.63 0.63 -2.58; Zn 70: 0.25 -2.71 2.22; O 78: 3.16 -0.90 1.62; O 157: 0.29 -3.09 -2.13; Zn 68: -2.97 -1.38 1.63; O 145: 0.73 3.50 0.91; In 17: 2.14 3.14 -0.55; O 112: -3.84 0.01 0.56; Zn 52: 3.72 0.87 1.15", "about_this_form": ["The film doesn't go back once this defect is undone, so its changes include a lasting rearrangement."], "atoms": [{"line": "O 1s of atom 75", "is": "the most changed O within 4 Å", "neighbours_(and_how_many_O_each_metal_has)": "Ga at 1.91 Å (5 O), Ga at 1.92 Å (5 O), Zn at 1.94 Å (4 O)", "from_the_defect_Å": 2.79, "in_the_perfect_film": "Ga at 1.87 Å (5 O), Ga at 1.89 Å (5 O), Zn at 1.92 Å (4 O)", "moved_from_there_Å": 0.14, "initial-state_shift_in_r²SCAN_eV": 0.32, "of_which_the_change_from_the_perfect_film_eV": 0.28, "shift_with_the_hole_eV": {"r²SCAN": 0.3, "LAK": 0.31, "HSE06": 0.29}}, {"line": "Ga 2p of atom 37", "is": "the nearest metal to an H on metal", "neighbours": "O at 1.82, 1.83 and 1.89 Å; H at 1.63 Å; nearest metal Ga at 3.11 Å", "from_the_defect_Å": 1.63, "in_the_perfect_film": "O at 1.81, 1.84, 1.85 and 1.89 Å; nearest metal Ga at 3.10 Å", "moved_from_there_Å": 0.04, "initial-state_shift_in_r²SCAN_eV": 0.06, "of_which_the_change_from_the_perfect_film_eV": 0.32, "shift_with_the_hole_eV": {"r²SCAN": -0.05, "LAK": -0.09, "HSE06": -0.06}}], "other_atoms_within_4_Å": {"columns": "the atom (and its neighbours), its distance from the defect in Å, its initial-state shift in r²SCAN, and the change in that from the perfect film, in eV", "rows": ["Zn 69 (3 O and 1 H, was 4 O) 1.93 0.82 0.51", "O 85 (GaZn3) 2.72 0.13 0.01", "O 123 (GaZn2) 2.87 0.01 0.13", "O 72 (InZn3) 2.88 0.31 0.27", "Zn 50 (4 O) 2.91 0.42 0.23", "O 143 (In2Ga) 3.02 -0.28 0.08", "O 97 (Ga2Zn, was Ga3Zn) 3.02 0.56 0.00", "O 136 (Ga2Zn) 3.04 -0.37 0.02", "Zn 67 (4 O) 3.08 0.27 0.19", "O 121 (InGaZn2) 3.09 0.37 -0.15", "Ga 35 (4 O) 3.20 0.10 -0.03", "O 166 (Ga2Zn) 3.37 0.68 0.19", "O 105 (In2GaZn) 3.45 -0.03 0.04", "Ga 25 (5 O) 3.50 0.03 0.02", "Zn 70 (4 O) 3.51 -0.06 -0.02", "O 78 (InZn3) 3.58 0.30 -0.03", "O 157 (In2GaZn) 3.65 -0.13 0.11", "Zn 68 (4 O) 3.66 -0.25 -0.01", "O 145 (In2Ga) 3.69 0.18 -0.06", "In 17 (5 O) 3.74 0.46 -0.04", "O 112 (GaZn2) 3.88 -0.05 0.01", "Zn 52 (4 O) 3.88 -0.12 -0.14"]}, "initial-state_shifts_in_r²SCAN_of_the_cell's_95_O": {"mean_change_from_the_perfect_film_of_the_14_within_4_Å_eV": 0.07, "greatest_eV": {"here": 0.97, "at_the_same_sites_in_the_perfect_film": 0.93}, "number_over_+0.8_eV": {"here": 2, "at_the_same_sites_in_the_perfect_film": 2}}, "rough_addition_to_the_shifts_beside_the_defect_if_it_were_alone,_with_no_background_or_free_carriers,_as_a_point_charge_in_the_film's_calculated_static_permittivity_eV": 0.2, "mean_seconds_for_one_hole_on_16_vCPUs,_with_the_last_two_starting_from_r²SCAN's_orbitals": {"the start in PBEsol": 218, "r²SCAN": 358, "LAK": 356, "HSE06": 2434}, "run_times": ["r²SCAN ground state, with core levels and field gradients, in VASP, 2 runs (168 atoms): 601 to 926 s each on 16 vCPUs (AMD EPYC, Intel Xeon).", "single points with a core hole in r²SCAN, then LAK, then HSE06, in VASP, 2 runs (168 atoms): 3,351 to 3,383 s each on 16 vCPUs (AMD EPYC, Intel Xeon).", "LAK ground state, with core levels and field gradients, in VASP (168 atoms): 733 s on 16 vCPUs (Intel Xeon).", "HSE06 ground state, with core levels and field gradients, in VASP (168 atoms): 4,253 s on 16 vCPUs (AMD EPYC)."]}